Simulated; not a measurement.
{"film": "amorphous In–Zn oxide (In:Zn = 1:1)", "defect": "an oxygen vacancy", "method": "Plane-wave PAW DFT in VASP 6.6.1, with the potentials In_d, Ga_d_GW, Zn, O and H, at 450 eV, in a periodic amorphous cell of about 72 metal atoms, made self-consistent at the one k-point (¼, ¼, ¼). Each run begins with a rough one in PBEsol, which in a charged cell gives a BRMIX warning, as it starts from neutral atoms. Every run is a single point at a structure that r²SCAN relaxed in our DFT code, in a cell that a learned potential had quenched. A defect's structure is a minimum from a search about one site. It needn't be the lowest there, nor its charge the stable one. The cell has one defect for about 100 O, and a uniform background cancels any charge. Its O are matched to the perfect film's by the least movement, which also names any vacant site, and a distance from the defect is from the nearest of that site and its H. r²SCAN and LAK are meta-GGAs, and HSE06 is a screened hybrid. A shift is a core electron's binding energy, as XPS sees it, less its element's mean in the perfect cell. An initial-state shift has no hole, and is that of the depth of r²SCAN's 1s level, for the metals too. A shift with the hole comes from the cost in total energy of taking an electron from one atom's O 1s, In 3d, Ga 2p or Zn 2p shell and out of the cell, while the valence electrons relax, without spin, and the atoms and the other core electrons are held. That cost less the 1s level's depth is set against its mean over eight O, or two atoms of that metal, drawn at random from the perfect cell, and the difference is added to the initial-state shift. A defect's cell is aligned with the perfect one on the levels of the half of the atoms that lie furthest from the defect. The atoms described are any hydroxyl's O, the nearest metal to any H on metal and, where electrons are trapped, the nearby metal or pair of metals whose spheres gain most s electrons in r²SCAN. Beside an H, those must also match the metals that hold the electrons in our DFT code. If that leaves no O or no metal, the most changed one is added, which is that within 4 Å whose 1s level the defect moves most, up or down. In, Ga and Zn count as bonded to O within 2.65, 2.35 and 2.5 Å, and to H within 2.45, 2.2 and 2.25, and H to O within 1.3.", "film's_making": "The film is modelled by 7 cubic, periodic and stoichiometric cells of 162 atoms, with no surface and no hydrogen of their own. A learned potential cooled each from a melt, at 10 K/ps from 1,900 to 700 K, at no pressure. 5 more of this film's cells were dropped for beginning to crystallise. r²SCAN relaxed the cells to zero pressure, though a cube keeps a shear stress of about 1 GPa, and aged them: it put a vacancy (neutral, and +2) or a proton at each O, or a hydride beside each metal atom, relaxed, undid that and relaxed again, and kept any form that was over 0.04 eV lower with no O–O or metal–metal bond. A wider search can still find lower ones. A sputtered or ALD film isn't made so, and its structure may differ.", "known_errors": "An initial-state shift can have the wrong sign beside a defect: in our first 450 or so defects, r²SCAN's hole added 0.4 to 1.0 eV at a hydroxyl, and took 0.3 to 1.0 eV from a metal with trapped electrons, 0.2 ± 0.1 from a hydride's metal and 0.1 ± 0.2 from an O beside a vacancy. Beside a charged defect that was alone, with no free carriers, the shifts would be roughly 0.2 eV higher for each positive charge and lower for each negative one, which can be 100% of them, and that isn't added. The few drawn atoms leave the zero of the shifts with a hole unsure by about 0.04 eV, or 8% of a shift of 0.5 eV. In five defects' cells, a cutoff of 600 eV or four k-points moved r²SCAN's shifts by at most 0.01 eV, or 2% of their mean size. Between gases, such shifts were within about 5% of those of PySCF with all electrons, though each metal had only two or three gases. No larger cell was tried, and no second code has repeated a film.", "lab_check": "Against hydroxyls' measured O 1s shifts in eight crystalline hydroxides and oxyhydroxides, r²SCAN's were 14% (0.16 eV) off on average, mostly too small, which passes our bar of 25%. LAK's and HSE06's were 12% off. In amorphous InGaZnO₄, ZnGa₂O₄ and ZnAl₂O₄, seven separations of O 1s from a metal's line, less the same in that metal's own oxide, were 92% (0.23 eV) off in r²SCAN, which misses that bar, though the sources themselves scatter by 0.1 to 0.3 eV. The shifts of metal–metal bonds in GaSe and InSe had the right sign and were 33% too small, but are too few for a test. No shift at a vacancy or a hydride was checked.", "series": "XPS shifts: oxygen vacancies in amorphous In–Zn oxide (In:Zn = 1:1)", "cell": {"name": "cell 3, site 153", "atoms_with_no_defect": "In36 Zn36 O90", "side_Å": 12.68, "film's_density_g/cm³": 6.32}, "charge": "+2", "metals_about_the_vacant_site_in_the_perfect_film": "In4", "atoms_within_4_Å_of_the_defect_or_described_below,_by_their_numbers_in_this_cell,_xyz_in_Å": "the vacant site: 0.00 0.00 0.00; In 8: 0.45 0.47 -1.68; O 151: -0.89 0.84 1.41; O 153: 0.93 -1.47 -0.85; O 110: 1.70 1.26 -0.09; In 22: 2.05 -0.83 0.77; In 12: 0.48 2.42 1.13; In 25: -2.21 -1.26 -0.98; O 158: -0.84 1.94 -2.24; O 148: -0.97 -0.98 -2.78; O 150: 1.67 -0.33 2.78; In 2: -0.61 0.00 3.32; O 111: -3.03 -1.25 0.91; O 79: -3.29 1.04 -0.60; O 157: 2.33 0.22 -2.65; In 35: -3.12 0.83 1.49; In 32: -2.16 2.76 -0.81; O 107: -1.46 -3.31 -0.93; O 81: -0.42 3.80 -0.15; O 78: -0.86 -2.11 3.08; In 9: 1.97 -1.98 -2.69", "about_this_form": ["This form is a minimum in r²SCAN, but not in HSE06. Relaxing it in HSE06 in our DFT code led to another structure, with a move of 0.5 Å. All values here, HSE06's included, are at r²SCAN's structure.", "A wider search in r²SCAN has since found a lower form at this site and charge.", "The film doesn't go back once this defect is undone, so its changes include a lasting rearrangement."], "atoms": [{"line": "O 1s of atom 157", "is": "the most changed O within 4 Å", "neighbours_(and_how_many_O_each_metal_has)": "Zn at 1.96 Å (4 O), In at 2.12 Å (5 O), In at 2.13 Å (5 O), In at 2.23 Å (5 O)", "from_the_defect_Å": 3.53, "in_the_perfect_film": "Zn at 2.04 Å (4 O), In at 2.07 Å (5 O), In at 2.14 Å (5 O), In at 2.28 Å (6 O)", "moved_from_there_Å": 0.13, "initial-state_shift_in_r²SCAN_eV": 0.37, "of_which_the_change_from_the_perfect_film_eV": -0.46, "shift_with_the_hole_eV": {"r²SCAN": 0.39, "LAK": 0.4, "HSE06": 0.43}}, {"line": "In 3d of atom 22", "is": "the most changed metal within 4 Å", "neighbours": "O at 2.07, 2.10, 2.13, 2.18 and 2.29 Å; nearest metal In at 3.13 Å", "from_the_defect_Å": 2.34, "in_the_perfect_film": "O at 2.04, 2.06, 2.24, 2.25 and 2.28 Å; nearest metal Zn at 2.96 Å", "moved_from_there_Å": 0.51, "initial-state_shift_in_r²SCAN_eV": -0.07, "of_which_the_change_from_the_perfect_film_eV": -0.55, "shift_with_the_hole_eV": {"r²SCAN": -0.01, "LAK": -0.03, "HSE06": -0.02}}], "other_atoms_within_4_Å": {"columns": "the atom (and its neighbours), its distance from the defect in Å, its initial-state shift in r²SCAN, and the change in that from the perfect film, in eV", "rows": ["In 8 (5 O) 1.81 0.34 -0.23", "O 151 (In3, was In4) 1.87 -0.09 -0.43", "O 153 (In3, was In3Zn) 1.94 -0.01 -0.12", "O 110 (In3, was In3Zn) 2.12 0.17 -0.27", "In 12 (4 O, was 5 O) 2.71 0.34 -0.17", "In 25 (5 O, was 6 O) 2.73 0.62 -0.06", "O 158 (In2Zn) 3.07 -0.10 -0.02", "O 148 (In3Zn, was In4Zn) 3.10 0.21 -0.10", "O 150 (In3Zn, was In2Zn) 3.26 0.28 -0.02", "In 2 (6 O, was 5 O) 3.38 0.23 -0.15", "O 111 (In3Zn) 3.41 -0.12 -0.05", "O 79 (In4) 3.50 0.14 -0.12", "In 35 (6 O) 3.55 -0.35 -0.39", "In 32 (5 O) 3.59 0.01 0.20", "O 107 (In2Zn2) 3.74 0.05 -0.04", "O 81 (In3Zn) 3.83 0.67 0.36", "O 78 (In3Zn) 3.83 -0.19 -0.17", "In 9 (5 O, was 6 O) 3.88 0.37 0.02"]}, "initial-state_shifts_in_r²SCAN_of_the_cell's_89_O": {"mean_change_from_the_perfect_film_of_the_12_within_4_Å_eV": -0.12, "greatest_eV": {"here": 0.74, "at_the_same_sites_in_the_perfect_film": 0.83}, "number_over_+0.8_eV": {"here": 0, "at_the_same_sites_in_the_perfect_film": 1}}, "rough_addition_to_the_shifts_beside_the_defect_if_it_were_alone,_with_no_background_or_free_carriers,_as_a_point_charge_in_the_film's_calculated_static_permittivity_eV": 0.36, "mean_seconds_for_one_hole_on_16_vCPUs,_with_the_last_two_starting_from_r²SCAN's_orbitals": {"the start in PBEsol": 229, "r²SCAN": 524, "LAK": 458, "HSE06": 2244}, "run_times": ["r²SCAN ground state, with core levels and field gradients, in VASP, 2 runs (161 to 162 atoms): 647 to 737 s each on 16 vCPUs (AMD EPYC, Intel Xeon).", "single points with a core hole in r²SCAN, then LAK, then HSE06, in VASP, 2 runs (161 atoms): 2,962 to 3,951 s each on 16 vCPUs (AMD EPYC, Intel Xeon).", "LAK ground state, with core levels and field gradients, in VASP (161 atoms): 677 s on 16 vCPUs (Intel Xeon).", "HSE06 ground state, with core levels and field gradients, in VASP (161 atoms): 2,136 s on 16 vCPUs (AMD EPYC)."]}